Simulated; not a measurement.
{"film": "amorphous In–Sn oxide (In:Sn = 5:1)", "defect": "a proton", "series": "Protons in whole cells of amorphous oxides, from film to film", "method": "Plane-wave PAW DFT in our DFT code, at the one k-point (¼, ¼, ¼) and at the film's own fixed lattice. r²SCAN found the structures, with the middle of a smooth cutoff at 330 eV in the searches and then at 540 eV. HSE06, DD-PBE0 and HISS are single points at those structures, at 510 eV. DD-PBE0 has 1/ε∞ = 0.242 of exact exchange, by the film's calculated ε∞, and HISS is a double range-separated hybrid. An even number of electrons was relaxed without spin, and then tested for a lower magnetic state in r²SCAN, but not in the hybrids. \"HSE06, relaxed\" has each structure converged again in HSE06. The search alone was at the k-point (½, ½, ½). A site is named by the metals about its O in the perfect film. The proton was relaxed from three starts on every O, and from more on the lower ones, with no anneal of the film. The hydride was relaxed in holes throughout the cell, and again about the lowest. A minimum or a hop wasn't kept if its atoms that move over 0.5 Å are 20 or more, and form a chain across the cell, and so join their own images. A glass can relax for good when it's disturbed. So at low or limiting minima the defect was undone and the film relaxed, and any gain of over 0.05 eV was added back there, and at each minimum that is nearer to that film than to the first. That test can miss a gain, so a low site may still owe some of its depth to one. It can also find a gain that a form hadn't taken, which puts that form too high. At −1, H was also searched throughout the cell as a hydroxyl beside two electrons that metals trap, mostly by drawing two metals together as the O between them made way, or by making room for a lone pair on any Sn, Sb or Ge. That search was at (¼, ¼, ¼), and passed over any form whose undoing left the glass itself lower. Each such form has its own correction for images. It had no hops, so how fast it arises is unknown. The table's energies are r²SCAN single points at 540 eV on the search's structures. An O's lowest minimum may also be one that the search for hops came upon, and the low sites were searched hardest. The cell's lowest were relaxed again at 540 eV. A formation energy has the Fermi level at the same method's conduction edge, with the atoms at rest, counts O from ½O₂ and H from ½H₂, and has Kumagai and Oba's correction for a charge's images, as the mean over the cell's converged structures at that charge. The level is the Fermi level at which the lowest forms that were found at the two charges tie, wherever they lie in the cell. It's counted from that edge, so one in the gap is negative. Lengths, charges and harmonic wavenumbers are r²SCAN's. A metal counts as bonded to O and to H within 2.65 and 2.45 Å for In and 2.6 and 2.35 Å for Sn. A bond to O is broken or made if it passes that by 0.15 Å on both sides.", "film's_making": "The film is modelled by 6 cubic and periodic cells of 155 atoms, with no surface and no hydrogen of their own. They're fully oxidised (In at +3, Sn at +4), so no cation dopes them, and they have no carriers. A learned potential cooled each from a melt, at 30 K/ps from 1,900 to 700 K, at no pressure. Its cations began mixed at random, and cells so small can't show whether they would separate. 3 more of this film's cells were dropped for beginning to crystallise. r²SCAN relaxed the cells to zero pressure, though a cube keeps a shear stress, mostly of 1 to 2 GPa, and aged them: it put a vacancy (neutral, and +2) or a proton at each O, or a hydride beside each metal atom, relaxed, undid that and relaxed again, and kept forms that were over 0.04 eV lower with no O–O or metal–metal bond. A wider search can still find lower ones. A sputtered or ALD film isn't made so, and its structure may differ.", "known_errors": "The following tests are of the same methods in amorphous In–Ga–Zn oxides, and not in this film. In six cells of different compositions, r²SCAN's search for the proton went on with more starts at every O and about 70% more hops, which lowered the lowest site in one, by 0.06 eV. An anneal by a learned potential, of 32 ps at up to 900 K, then led to a deeper site in two, by 0.12 and 0.18 eV (9 and 15% of the long-range barrier), or in all six, by up to 0.5, if changes that span the cell count. None of those cells was of lowered density. Some of a site's depth in a hybrid may be a gain of the film's that r²SCAN lacks. The remaining tests were of defects at single sites in such films. Forms in five compositions were relaxed again in cells eight times as large, in r²SCAN at the lower cutoff and with no new search. Some bare vacancies then gave their electrons to the band, and fell by 0.4 to 1.5 eV (30% of r²SCAN's gap or more), so the small cell can hold forms that a film wouldn't. They were all three neutral ones whose filled level lay within 0.3 eV of the conduction edge, three of 13 from there to 0.7, and seven of nine at +1 within 0.6, but none of 13 deeper forms. With electrons kept at the defect, 39 levels moved by 0.05 eV (root mean square; 4% of that gap), and 81 formation energies by 0.06, but 20 others, in which more than five atoms move over 0.5 Å, by 0.18 (15%). At the same structures, 16 r²SCAN levels differed in VASP by 0.04 eV, and 40 formation energies by 0.07 (root mean squares; 3 and 5% of the gap). From each method's conduction edge, 29 levels lay on average 0.57 eV higher in r²SCAN than in the RPA with G₀W₀'s edge, and 0.40 higher in HSE06 (19 and 14% of G₀W₀'s gap). DD-PBE0's and HISS's differed from the RPA's by 2 and 5% of it (root mean squares), though their gaps are 17% wider. Those tests were made before the hydroxyl was searched at −1. With about twice the starts its energy stayed within 0.05 eV at 17 of 24 sites, fell at six, by up to 0.3 eV (about 25% of r²SCAN's gap), and rose at one, by 0.4. A site then also starts from the whole cell's other minima, which lowered about one in eight, by a median of 0.3 eV and up to 1.2. Others may be missed by as much. In cells eight times as large, 20 forms with two electrons trapped beside one H were relaxed again too. Five of the nine whose filled level lay over r²SCAN's conduction edge or within 0.3 eV of it gave them to the band, but none of 11 deeper ones. With their electrons kept, their levels moved by 0.05 eV (root mean square; 3% of r²SCAN's gap). With the hydroxyl, 13 r²SCAN levels differed in VASP by 0.02 eV (2% of the gap), and 11 lay on average 0.57 eV over the RPA's, HSE06's 0.36 over, DD-PBE0's 0.04 under and HISS's 0.06 over (19, 12, 1 and 2% of G₀W₀'s gap). The correction for images puts its whole charge at the H, which by a model of two point charges lowers its level by about 0.02 eV.", "lab_check": "Nothing that this method gives for defects in this film has been checked against measurements. Against six measured amorphous oxides with Sn or Mg, HSE06's gaps were on average 31% too narrow, and HISS's and DD-PBE0's 12 and 15% off (root mean squares). What follows is of the same method in oxides of In, Ga and Zn alone. We found no measured thermodynamic level or formation energy of this defect in an amorphous film, so those and their trends with composition are unchecked. r²SCAN and HSE06 make H a shallow donor in crystalline ZnO, In₂O₃ and β-Ga₂O₃, as H or muonium is observed to be, while DD-PBE0 and HISS put its (+1/−1) level 0.3 eV under β-Ga₂O₃'s conduction edge. In dense amorphous InGaZnO₄ each method makes the lowest H⁺ stabler than the lowest H⁻ up to the conduction edge, in all eight cells, and in HSE06 no neutral atom was stable at any of 58 sites, as measured carriers and muons imply. A hydroxyl beside two trapped electrons, which was searched after that check, is stabler than the cell's lowest H⁺ at the edge in one of them in DD-PBE0 and HISS, and in none in r²SCAN or HSE06. With no bar set, H⁻'s filled level there (at the 50 or so sites where it stood out from the valence band) was on average 27% shallower in HSE06 than a measured state that grows with H but may be OH's, and 3 to 6% deeper in HISS and DD-PBE0. Five of hydrogen's harmonic wavenumbers in crystalline ZnO and In₂O₃ were 5.3% from measured ones in r²SCAN (root mean square, with the stretches' anharmonicity taken out), which just misses our bar of 5%. HSE06's gap of amorphous InGaZnO₄ is 21% under measured ones, and DD-PBE0's and HISS's are 8 to 9% over.", "cell": {"name": "cell 2", "atoms": "In50 Sn10 O95", "side_Å": 12.59, "film's_density_g/cm³": 6.92, "defects_per_cm³": "5e+20"}, "table_in_r²SCAN": {"columns": "the O and its metals; and at its lowest minimum, H's distances to that O and to the next in Å, the furthest move of an atom of the film in Å, and the energy. Energies are in eV, over the table's lowest.", "rows": ["60 In4 0.968 2.27 1.2 1.05", "61 In2Sn2 1.025 1.58 0.4 0.85", "62 In2Sn 1.018 1.60 0.4 1.09", "63 In3Sn 0.991 1.65 0.4 1.11", "64 In4 0.978 1.97 0.6 1.04", "65 In2Sn 0.976 2.10 0.3 0.90", "66 In2Sn 0.989 1.86 0.6 1.09", "67 In2Sn 0.971 2.05 0.3 1.01", "68 In3 0.995 1.76 0.3 0.35", "69 In4 0.981 1.88 0.9 0.71", "70 In3Sn 0.975 2.23 0.9 1.61", "71 In2Sn 0.989 1.82 1.0 0.55", "72 In3Sn 0.999 1.68 0.3 1.34", "73 In4 1.022 1.55 0.5 1.44", "74 In2Sn2 1.002 1.65 0.4 1.59", "75 In3Sn 0.978 1.67 1.1 0.92", "76 In2Sn2 0.999 1.85 0.6 1.52", "77 In2Sn2 0.995 1.74 0.6 1.92", "78 In4 0.994 1.66 1.2 0.44", "79 InSn2 0.977 2.35 0.5 0.98", "80 In4 1.001 1.75 1.2 1.22", "81 In4 0.990 1.80 0.9 1.44", "82 In4 0.980 1.92 1.6 0.72", "83 In2Sn 1.028 1.57 1.2 1.02", "84 In3 0.988 1.69 1.6 0.68", "85 In4 0.989 1.90 0.5 2.12", "86 In3Sn 0.978 2.37 0.4 1.50", "87 In3 1.023 1.47 1.0 0.38", "88 In4 1.057 1.43 1.5 0.53", "89 In3Sn 0.980 2.15 0.3 2.05", "90 In3Sn 0.979 1.87 0.4 1.91", "91 In3Sn 1.000 1.67 0.4 1.34", "92 In3Sn 1.002 1.70 0.5 1.11", "93 InSn2 0.982 1.83 0.1 1.07", "94 In4 0.997 1.71 0.5 1.07", "95 In2Sn 0.999 1.63 0.8 0.42", "96 In3Sn 1.000 1.67 1.0 0.94", "97 In3Sn 0.986 1.81 1.2 1.11", "98 In3Sn 0.988 1.73 1.5 0.22", "99 In4 0.997 1.68 0.8 1.30", "100 In4 1.013 1.64 0.4 1.02", "101 In4 1.031 1.55 0.8 1.24", "102 In2Sn 0.990 1.70 0.4 0.19", "103 In2Sn 1.031 1.52 0.6 0.50", "104 In4 0.977 2.04 0.4 1.00", "105 In3Sn 1.021 1.51 0.8 1.70", "106 In4 1.031 1.49 0.5 1.35", "107 In3 1.044 1.41 0.3 0.69", "108 In3 0.981 1.90 0.6 1.33", "109 In3Sn 0.981 1.70 1.1 0.89", "110 In4 1.014 1.57 0.8 1.42", "111 In2Sn 0.975 1.94 0.2 0.76", "112 In4 0.994 1.97 0.5 1.11", "113 In4 0.992 1.65 1.6 0.00", "114 In2Sn 1.002 1.55 0.9 0.50", "116 In3Sn 1.003 1.62 0.9 1.64", "117 In2Sn2 0.998 1.68 0.6 1.19", "118 In3 1.020 1.58 0.3 0.42", "119 In4 0.983 2.11 0.4 1.11", "120 InSn2 0.969 2.49 0.8 1.17", "121 In4 1.066 1.41 1.1 0.57", "122 InSn2 0.974 2.17 0.5 1.08", "123 In3Sn 1.009 1.57 0.7 1.08", "124 In3 1.029 1.52 0.9 0.09", "125 In4 0.987 1.81 1.2 0.77", "126 In3Sn 1.005 1.58 0.9 0.43", "127 In4 0.989 1.77 0.6 1.94", "128 In2Sn 1.028 1.48 0.4 0.67", "129 In3 1.013 1.65 0.6 0.88", "130 In2Sn 0.974 2.02 0.2 1.59", "131 In3Sn 0.988 1.77 0.6 0.93", "132 In2Sn 1.026 1.53 0.7 0.83", "133 In4 1.035 1.57 0.9 1.09", "134 In3 1.051 1.46 0.9 0.14", "135 In2Sn 1.029 1.56 1.0 0.75", "136 In3 1.040 1.49 0.7 0.51", "137 In4 0.975 2.04 0.5 0.88", "138 In4 0.979 1.72 0.9 1.51", "139 In4 0.974 2.02 0.5 1.46", "140 In3 0.973 2.26 0.9 0.40", "141 In3Sn 1.017 1.54 0.5 1.36", "142 In3 0.989 1.96 0.6 0.89", "143 In2Sn 0.975 2.24 0.8 0.96", "144 In3Sn 0.981 2.02 0.3 2.04", "145 In2Sn 0.978 2.15 0.3 1.39", "146 In4 0.986 1.81 0.4 0.51", "147 In3Sn 0.974 1.90 0.4 1.24", "148 In4 0.977 2.15 0.9 1.11", "149 In4 0.996 1.61 0.5 1.73", "150 In4 1.024 1.48 0.5 1.41", "151 In3Sn 0.987 1.79 0.7 1.42", "152 In4 0.981 1.82 1.6 1.02", "153 In2Sn 1.015 1.55 1.3 1.25", "154 In2Sn 0.973 2.36 0.2 1.00"], "mean_eV": 1.04, "standard_deviation_eV": 0.46, "mean_by_metals_eV": {"In3": "0.56 at 12 sites", "In2Sn": "0.87 at 19 sites", "InSn2": "1.08 at 4 sites", "In4": "1.10 at 32 sites", "In3Sn": "1.27 at 22 sites", "In2Sn2": "1.41 at 5 sites"}}, "O_on_which_no_minimum_was_kept": {"In2Sn": 1}, "cell's_gap_eV": {"r²SCAN": 0.84, "HSE06": 1.75, "DD-PBE0": 2.36, "HISS": 2.68, "HSE06, relaxed": 1.82}, "lowest_at_charge_+1": [{"site": "O 113 (In4)", "its_metals_in_the_perfect_film_(and_how_many_O_each_has)": "In at 2.07 Å (5 O), In at 2.08 Å (6 O), In at 2.13 Å (5 O), In at 2.34 Å (6 O)", "hydrogen_is": "a hydroxyl", "hydrogen": [{"nearest_O_Å": 0.991, "next_O_Å": 1.65, "between_those_O_Å": 2.61, "nearest_O's_metals": "In at 2.16 Å (6 O), In at 2.17 Å (7 O)", "Bader_charge_e": 0.6}], "H's_wavenumbers_cm⁻¹": [3142, 1094, 1046], "film's_change": {"furthest_move": "In by 1.61 Å", "move_over_0.5_Å": "5 In, 7 O and 1 Sn", "bonds_broken": "10 In–O and 1 Sn–O", "bonds_made": "10 In–O and 2 Sn–O"}, "atoms_within_3.5_Å_xyz": "H 0.00 0.00 0.00; O -0.22 0.27 0.93; O 0.24 0.01 -1.63; In -0.96 1.97 -1.27; O 0.89 2.43 -0.47; O -2.49 0.41 -1.00; In -2.35 0.50 1.26; In 0.64 2.14 1.60; In 2.13 1.04 -1.57; O -2.21 -1.69 1.23; O 0.70 -2.67 1.49; In -0.85 -3.03 0.08; O 3.17 0.02 -0.01; In 2.51 -1.87 0.75; In -1.78 -0.67 -2.66; O -0.80 -2.54 -1.99; In 1.03 -1.73 -2.70", "formation_energy_eV": {"r²SCAN": -2.02, "HSE06": -1.86, "DD-PBE0": -1.59, "HISS": -1.47, "HSE06, relaxed": -1.8}, "notes": ["Here or in a minimum beside it the film itself has relaxed for good, for which 0.06 eV, from the search, was added to every method's energy."]}, {"site": "O 124 (In3)", "its_metals_in_the_perfect_film_(and_how_many_O_each_has)": "In at 2.05 Å (5 O), In at 2.06 Å (5 O), In at 2.10 Å (6 O)", "hydrogen_is": "a hydroxyl", "hydrogen": [{"nearest_O_Å": 1.029, "next_O_Å": 1.52, "between_those_O_Å": 2.53, "nearest_O's_metals": "In at 2.18 Å (5 O), In at 2.22 Å (5 O), In at 2.32 Å (6 O)", "Bader_charge_e": 0.63}], "H's_wavenumbers_cm⁻¹": [2520, 1250, 1147], "film's_change": {"furthest_move": "O by 0.90 Å", "move_over_0.5_Å": "4 O and 3 In", "bonds_broken": "4 In–O", "bonds_made": "4 In–O"}, "atoms_within_3.5_Å_xyz": "H 0.00 0.00 0.00; O -0.88 -0.37 -0.39; O 1.06 0.80 0.74; In -2.20 0.54 1.15; In -0.86 0.06 -2.52; In 1.02 2.45 -0.54; O -0.45 -1.09 2.47; O 2.18 -0.82 -1.44; In -1.05 -2.51 0.47; In 2.84 -0.26 0.58; O -1.10 2.73 -0.41; In 0.59 0.74 2.83; O 0.74 1.41 -2.53; O -1.25 1.93 2.38; O -2.64 -1.47 1.35; O -0.16 -3.16 -1.30", "formation_energy_eV": {"r²SCAN": -1.92, "HSE06": -1.82, "DD-PBE0": -1.55, "HISS": -1.43, "HSE06, relaxed": -1.76}}, {"site": "O 102 (In2Sn)", "its_metals_in_the_perfect_film_(and_how_many_O_each_has)": "Sn at 2.02 Å (7 O), In at 2.13 Å (6 O), In at 2.18 Å (6 O)", "hydrogen_is": "a hydroxyl", "hydrogen": [{"nearest_O_Å": 0.99, "next_O_Å": 1.7, "between_those_O_Å": 2.66, "nearest_O's_metals": "Sn at 2.15 Å (6 O), In at 2.29 Å (6 O), In at 2.39 Å (6 O)", "Bader_charge_e": 0.62}], "H's_wavenumbers_cm⁻¹": [3234, 1038, 915], "film's_change": {"furthest_move": "O by 0.40 Å", "bonds_broken": "1 In–O"}, "atoms_within_3.5_Å_xyz": "H 0.00 0.00 0.00; O 0.14 0.09 0.98; O -0.77 -0.04 -1.52; O 2.08 0.67 -1.13; In -1.68 -1.10 1.70; Sn 2.17 0.45 1.59; Sn 0.93 -0.28 -2.54; In -0.74 2.29 1.27; O 1.62 -1.96 -1.34; O -0.52 2.77 -0.88; O 1.51 2.34 1.15; O -0.79 -2.81 0.99; O -2.13 0.94 2.10; O -2.89 -1.29 -0.06; In -2.04 1.58 -1.93; O 2.18 -1.66 1.77; In -2.10 -1.71 -1.95; In 1.69 2.90 -1.00", "formation_energy_eV": {"r²SCAN": -1.83, "HSE06": -1.8, "DD-PBE0": -1.52, "HISS": -1.52, "HSE06, relaxed": -1.74}}], "lowest_H⁻_at_charge_−1,_from_158_starts": [{"hydrogen_is": "H on metal", "hydrogen": [{"nearest_O_Å": 2.632, "its_metals": "In at 1.80 Å (5 O), In at 1.96 Å (4 O)", "Bader_charge_e": -0.39}], "H's_wavenumbers_cm⁻¹": [1538, 1033, 584], "film's_change": {"furthest_move": "O by 1.66 Å", "move_over_0.5_Å": "4 O and 2 In", "bonds_broken": "7 In–O", "bonds_made": "7 In–O"}, "atoms_within_3.5_Å_xyz": "H 0.00 0.00 0.00; In -1.51 -0.43 -0.88; In 1.61 -1.05 -0.37; O -0.91 1.94 1.53; O 2.34 0.09 1.22; O 0.26 -2.04 -1.68; O -1.10 1.78 -1.68; O 0.18 -1.48 2.26; O 1.34 0.45 -2.68; O -2.54 -1.66 0.49; In -0.60 3.24 -0.03; O -3.30 0.78 -0.38; In -1.86 -1.18 2.62", "formation_energy_eV": {"r²SCAN": 1.13, "HSE06": 0.9, "DD-PBE0": 0.63, "HISS": 0.3, "HSE06, relaxed": 0.88}}, {"hydrogen_is": "H on metal", "hydrogen": [{"nearest_O_Å": 2.503, "its_metals": "In at 1.82 Å (5 O), In at 1.90 Å (4 O)", "Bader_charge_e": -0.39}], "H's_wavenumbers_cm⁻¹": [1532, 1130, 593], "film's_change": {"furthest_move": "O by 1.03 Å", "move_over_0.5_Å": "3 O and 2 In", "bonds_broken": "4 In–O", "bonds_made": "3 In–O"}, "atoms_within_3.5_Å_xyz": "H 0.00 0.00 0.00; In -1.54 -0.50 -0.82; In 1.50 -1.17 -0.13; O -1.00 1.67 1.58; O -1.17 1.69 -1.63; O 0.20 -2.07 -1.60; O 2.28 0.13 1.31; O 0.32 -1.63 2.20; O 1.27 0.39 -2.65; O -2.35 -1.75 0.63; In -0.67 3.07 0.06; In -1.71 -1.22 2.68; O -3.37 0.65 -0.32", "formation_energy_eV": {"r²SCAN": 1.31, "HSE06": 1.06, "DD-PBE0": 0.79, "HISS": 0.43, "HSE06, relaxed": 1.01}}], "level_(+1/−1)_with_H⁻_alone_at_−1,_from_the_conduction_edge_eV": {"r²SCAN": 1.58, "HSE06": 1.38, "DD-PBE0": 1.11, "HISS": 0.91, "HSE06, relaxed": 1.34}, "methods_agree_on_its_sign": true, "lowest_hydroxyls_beside_two_trapped_electrons_at_charge_−1,_from_351_starts": [{"hydrogen_is": "a hydroxyl", "hydrogen": [{"nearest_O_Å": 1.011, "next_O_Å": 1.51, "between_those_O_Å": 2.52, "nearest_O's_metals": "Sn at 2.09 Å (6 O), In at 2.19 Å (6 O)", "Bader_charge_e": 0.61}], "trapped_electrons": {"of_the_highest_filled_level": "In with 3 O has 26% (and gains 0.82 e), In with 5 O has 9% (and gains 0.25 e)", "closest_of_those_metals": "In–In at 2.99 Å, against 3.34 in the perfect film"}, "H's_wavenumbers_cm⁻¹": [2719, 1273, 1174], "film's_change": {"furthest_move": "O by 2.65 Å", "move_over_0.5_Å": "12 O and 3 In", "bonds_broken": "14 In–O and 1 Sn–O", "bonds_made": "10 In–O"}, "atoms_within_3.5_Å_xyz": "H 0.00 0.00 0.00; O 0.57 0.74 0.39; O -0.79 -1.08 -0.68; O -0.32 1.00 -2.22; In 2.29 -0.57 0.74; O 0.77 -1.75 1.58; In -2.17 0.41 -1.22; Sn 1.12 2.00 -1.18; In 0.67 -1.12 -2.29; In -1.26 -2.06 1.12; O 2.32 0.08 -1.50; In -1.83 1.43 1.58; O 0.01 1.93 2.60", "formation_energy_eV": {"r²SCAN": 0.63, "HSE06": 0.24, "DD-PBE0": -0.03, "HISS": -0.26, "HSE06, relaxed": 0.19}, "notes": ["Here, in r²SCAN, the highest filled level lies over the conduction edge or within 0.3 eV of it, so in a larger cell the band may take its electrons.", "The film doesn't go back once this form is undone, but in r²SCAN stays 0.71 eV over where it began, which could hide a gain of its own."]}, {"hydrogen_is": "a hydroxyl", "hydrogen": [{"nearest_O_Å": 0.973, "next_O_Å": 2.02, "between_those_O_Å": 2.96, "nearest_O's_metals": "In at 2.18 Å (6 O), In at 2.21 Å (6 O)", "Bader_charge_e": 0.56}], "trapped_electrons": {"of_the_highest_filled_level": "Sn with 3 O has 30% (and gains 0.90 e)"}, "H's_wavenumbers_cm⁻¹": [3565, 1022, 650], "film's_change": {"furthest_move": "O by 1.21 Å", "move_over_0.5_Å": "1 O", "bonds_broken": "1 In–O and 1 Sn–O", "bonds_made": "2 In–O"}, "atoms_within_3.5_Å_xyz": "H 0.00 0.00 0.00; O -0.17 0.20 -0.94; O 0.93 -0.70 1.65; In 1.96 0.53 -1.23; In -1.18 -0.18 2.17; O -2.37 0.88 0.70; O 1.86 1.82 0.38; In -1.75 1.74 -1.13; Sn -1.98 -1.68 -1.08; O 2.47 -1.44 -0.44; O 0.03 1.50 2.64; Sn 2.03 0.98 2.24; Sn 1.98 -2.43 1.30; In 1.23 -2.62 -1.86; O -1.01 3.30 0.24; O -1.52 -2.27 2.14", "formation_energy_eV": {"r²SCAN": 0.68, "HSE06": 0.39, "DD-PBE0": 0.13, "HISS": -0.03, "HSE06, relaxed": 0.31}, "notes": ["Here, in r²SCAN and HSE06, the highest filled level lies over the conduction edge or within 0.3 eV of it, so in a larger cell the band may take its electrons."]}], "that_level_with_the_lower_of_H⁻_and_a_hydroxyl_beside_two_trapped_electrons_eV": {"r²SCAN": 1.32, "HSE06": 1.05, "DD-PBE0": 0.78, "HISS": 0.63, "HSE06, relaxed": 1.0}, "methods_agree_on_that_one's_sign": true, "note_on_it": "In r²SCAN it rests on a shallow trap, whose electrons the band may take in a larger cell.", "notes": ["The defect was undone at 67 minima of charge +1, and gains of up to 0.06 eV were added back at 14 of all 360."], "run_times": ["rough r²SCAN relaxations of a search, in our DFT code, 168 runs (155 to 156 atoms): 47 to 2,487 s each on 4 vCPUs (AMD EPYC, AMD EPYC 9755, Intel Xeon).", "r²SCAN single points at the search's sites, with the search for lower states, in our DFT code, 4 runs (156 atoms): 82 to 128 s each on one H100.", "r²SCAN relaxation and single point, in our DFT code, 12 runs (155 to 156 atoms): 148 to 431 s each on 8 vCPUs (AMD EPYC, AMD EPYC 9755, Intel Xeon).", "single points in HSE06, DD-PBE0, HISS, with the search for lower states, in our DFT code, 26 runs (155 to 156 atoms): 36 to 77 s each on one H100.", "HSE06 relaxation and single point, in our DFT code, 11 runs (155 to 156 atoms): 20 to 24 s each on one H100.", "single points in r²SCAN, HSE06, DD-PBE0, HISS, with the search for lower states, in our DFT code (155 atoms): 3,562 s on 32 vCPUs (AMD EPYC 9755).", "single points in HSE06, with the search for lower states, in our DFT code (155 atoms): 1,175 s on 32 vCPUs (AMD EPYC 9755).", "the whole cell's rough r²SCAN force constants, by finite differences, in our DFT code, 21 runs (156 atoms): 106 to 169 s each on one H100.", "r²SCAN saddle search and single point, in our DFT code, 15 runs (156 atoms): 244 to 600 s each on 8 vCPUs (AMD EPYC 9755, Intel Xeon).", "HSE06 saddle search and single point, in our DFT code, 14 runs (156 atoms): 28 to 43 s each on one H100.", "the molecule H₂ in each method, in our DFT code (2 atoms): 97 s on 8 vCPUs (AMD EPYC).", "r²SCAN force constants by finite differences, in our DFT code, 10 runs (156 atoms): 184 to 1,095 s each on 8 vCPUs (AMD EPYC 9755, Intel Xeon)."]}